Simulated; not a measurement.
{"formula": "Mg12Ag2Ga5", "space_group": "C2/m", "property": "orbital make-up of the electronic states", "method": {"name": "r²SCAN, with Löwdin's projections of the states", "program": "our DFT code", "known_error": "In our tests on 61 crystals, our DFT code and VASP agreed within 0.05 eV on a centre and 1 point on a share nine times in ten, but another choice of orbitals often changes a share by 10 to 60% of itself, and typically moves a centre by 0.1 eV, or by 0.3 for an early metal's d and 0.7 for a metal's p."}, "notes": ["Our DFT code projects the states on free atoms' orbitals, made orthogonal by Löwdin's method, and our own script averages over energy, so counts and shares are approximate.", "A shell's centre is the mean energy of the middle 80% of its filled states, over all its element's atoms, and its marks are the means around their 10% and 90% points. Its count includes its share of the bonds, so a formally empty shell has one too.", "Energies are from the Fermi level, and states are counted down to −12 eV, or −17 for Ga 4s and Ga 4p. A shell may have gaps between its marks, so its centre is a mean and needn't be a level. Weight in a distant band can pull a mark far out, and the centre too.", "Densities of states are of both spins, and are converged to about 5%, except beside narrow peaks and in dips. Those at the Fermi level are averaged over about 0.1 eV, so beside a steep edge they take in its tail."], "caution": "Some of these results are doubtful; see the notes after them.", "structure": {"cell": {"a": 11.6, "b": 9.027, "c": 7.35, "beta": 95.98}, "sites": [["Mg", "4i", 0.1118, 0, 0.1288], ["Mg", "4i", 0.4174, 0, 0.2771], ["Mg", "8j", 0.1123, 0.278, 0.3765], ["Mg", "8j", 0.1414, 0.1722, 0.7776], ["Ag", "4g", 0, 0.3012, 0], ["Ga", "2c", 0, 0, 0.5], ["Ga", "4i", 0.2299, 0, 0.4866], ["Ga", "4i", 0.329, 0, 0.8973]], "relaxed_in": "r²SCAN", "starting_structure": "a calculated one from the Alexandria database"}, "values": {"filled_shells": {"Ag 4d": {"electrons_per_atom": 9.8, "centre_eV": -5.69, "lower_mark_eV": -6.0, "upper_mark_eV": -5.1}, "Ga 4s": {"electrons_per_atom": 1.6, "centre_eV": -6.35, "lower_mark_eV": -9.0, "upper_mark_eV": -1.9}, "Ga 4p": {"electrons_per_atom": 3.3, "centre_eV": -2.89, "lower_mark_eV": -6.3, "upper_mark_eV": -0.7}}, "states_at_the_fermi_level_per_eV_per_atom": 0.31, "mean_states_per_eV_per_atom_in_ranges_from_the_fermi_level": {"−1.5 to 0 eV": 0.32, "−0.3 to 0 eV": 0.3, "0 to 0.3 eV": 0.33, "0 to 1.5 eV": 0.36}, "shares_at_the_fermi_level_percent": {"Ga 4p": 40, "Ga 4s": 7, "Ag 4d": 1, "the rest": 52}, "states_at_the_fermi_level_per_eV_per_atom_of_its_element": {"Ag 4d": 0.042, "Ga 4s": 0.082, "Ga 4p": 0.46}}, "ground_state": {"method": "r²SCAN", "program": "our DFT code", "energy_above_hull_meV_per_atom": 78, "magnetic_order": "none"}, "notes_on_the_results": {"notes": ["Within 1.5 eV of the Fermi level the density of states, per eV and atom and averaged over about 0.1 eV, is highest (0.42) at +0.95 eV. Within 1.5 eV of the Fermi level it is lowest (0.29) at −0.60 eV.", "The rest of the states lies in shells that aren't named, such as most elements' outer s, or in no orbital, as between the atoms. At the Fermi level it is so large that the named shells are a poor description. Most metals' empty p shells aren't projected on, so their neighbours' counts and shares take in part of that weight."]}, "run_times": {"this_property": ["Our DFT code, r²SCAN single point with density of states (19 atoms, 5×5×5 k-mesh, 900-point k-mesh for the density of states): 39 s on 16 vCPUs (AMD EPYC)."]}}